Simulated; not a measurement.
{"formula": "Ca2Pd3ZnSi4", "space_group": "P-4m2", "property": "Bader charges", "method": {"name": "r²SCAN, with Bader's analysis of the density", "program": "our DFT code", "known_error": "In our tests on over 100 crystals, our DFT code's and VASP's mean charges of an element differed by 0.01 e in the median, and by about 0.3 e at most, in perchlorates, where our DFT code's match a calculation with all the electrons."}, "notes": ["Sites are numbered by element in the order of the structure's list, and are given only where an element's atoms differ by 0.05 e or more.", "A Bader charge is not an oxidation state: in a salt it's usually smaller, and in an alloy it also counts how the atoms share the space.", "Our own script averages the atoms' charges, and gives any maximum of the density on a bond between two like atoms of a non-metal or metalloid to those atoms.", "Electrons between the atoms, as in an electride, count as an atom's unless the density has a maximum there."], "structure": {"cell": {"a": 4.141, "c": 10.178}, "sites": [["Ca", "2g", 0, 0.5, 0.25], ["Pd", "1a", 0, 0, 0], ["Pd", "2g", 0, 0.5, 0.6253], ["Zn", "1b", 0.5, 0.5, 0], ["Si", "1c", 0.5, 0.5, 0.5], ["Si", "1d", 0, 0, 0.5], ["Si", "2g", 0, 0.5, 0.8633]], "relaxed_in": "r²SCAN", "starting_structure": "a calculated one from the Alexandria database"}, "values": {"mean_charges_e": {"Ca": 1.41, "Pd": -1.15, "Zn": 0.08, "Si": 0.14}, "charges_of_unlike_sites_e": {"Pd1": -0.86, "Pd2": -1.3, "Si1": 0.46, "Si2": 0.44, "Si3": -0.17}, "mean_basin_volumes_Å3": {"Ca": 13.2, "Pd": 21.9, "Zn": 15.0, "Si": 16.9}}, "ground_state": {"method": "r²SCAN", "program": "our DFT code", "energy_above_hull_meV_per_atom": 53, "magnetic_order": "none"}, "run_times": {"this_property": ["Our DFT code, r²SCAN single point with Bader charges (10 atoms, 486 k-points): 29 s on 4 vCPUs (AMD EPYC)."]}}